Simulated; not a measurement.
{"material": "amorphous Zr₆₆.₇Fe₃₃.₃", "nominal_atomic_percent": {"Fe": 33.3, "Zr": 66.7}, "how_its_cells_were_made": "The learned potential PET-OMat-S 1.0 cooled 6 melts of about 99 atoms (starting temperature 1600 to 1900 K) at 13 to 15 K/ps, with its pressure corrected to DFT's, to 45% of their starting temperature, and then to 300 K in a few ps. VASP, in r²SCAN at one k-point, with collinear spin from a ferromagnetic start, then relaxed each glass's atoms and volume at 0 K. So fast a quench leaves more disorder than a real glass has, and the composition may really crystallise or unmix.", "cell": "Number 4 of 6. One cell's values scatter about the glass's.", "atoms_in_the_cell": {"Fe": 33, "Zr": 66}, "structure": {"method": "A learned potential's quench, relaxed in r²SCAN by VASP.", "cubic_cell_side_angstrom": 12.385, "positions_angstrom": {"Fe": [[4.72, 9.71, 4.19], [7.67, 0.17, 2.64], [1.1, 9.55, 8.57], [0.43, 9.99, 4.35], [6.85, 3.5, 8.21], [11.82, 7.16, 11.45], [5.57, 10.24, 0.04], [1.13, 3.52, 9.68], [4.97, 7.72, 9.45], [3.06, 6.0, 2.71], [10.7, 4.49, 11.7], [7.21, 3.22, 5.11], [12.08, 0.5, 2.72], [3.13, 8.35, 8.09], [10.06, 8.44, 0.52], [0.2, 4.07, 6.81], [7.68, 0.69, 9.77], [8.91, 5.65, 8.62], [11.72, 2.5, 10.97], [2.81, 0.7, 1.36], [2.1, 4.76, 7.96], [2.54, 9.11, 3.13], [8.7, 8.82, 6.05], [10.43, 0.37, 6.54], [2.41, 1.62, 5.31], [0.93, 5.07, 2.41], [8.94, 4.53, 0.97], [4.2, 6.57, 11.65], [11.56, 10.92, 8.89], [6.44, 11.57, 7.37], [4.9, 1.56, 0.98], [6.54, 1.07, 4.56], [8.37, 7.17, 1.71]], "Zr": [[7.0, 2.72, 2.12], [4.46, 12.29, 5.89], [9.71, 3.69, 6.55], [9.23, 1.72, 4.07], [12.04, 9.66, 1.91], [4.94, 3.17, 6.54], [3.9, 4.25, 0.92], [1.78, 7.48, 0.79], [7.77, 9.78, 1.81], [2.35, 2.06, 7.83], [0.25, 0.5, 0.28], [6.63, 8.14, 11.66], [7.88, 7.99, 8.58], [5.44, 4.99, 3.94], [11.52, 5.15, 9.11], [3.5, 9.22, 10.95], [8.98, 10.89, 7.89], [5.15, 11.61, 2.42], [4.34, 2.09, 3.66], [2.34, 4.34, 5.06], [4.72, 8.19, 1.76], [11.17, 3.08, 1.87], [10.61, 11.38, 4.39], [9.17, 6.51, 11.23], [7.2, 5.64, 6.51], [6.92, 7.81, 4.17], [6.25, 2.84, 11.46], [7.17, 12.33, 12.32], [10.09, 6.61, 6.41], [9.16, 9.96, 11.1], [11.61, 4.84, 4.35], [1.17, 0.05, 9.92], [11.61, 1.92, 8.26], [2.47, 10.55, 1.03], [6.25, 10.65, 9.71], [5.56, 9.17, 6.81], [7.86, 1.32, 7.03], [7.5, 10.97, 4.9], [2.36, 9.59, 5.93], [4.14, 12.14, 11.41], [6.5, 5.61, 0.93], [3.88, 4.34, 9.92], [3.38, 11.09, 8.4], [1.66, 2.66, 2.4], [6.52, 5.53, 9.87], [11.1, 6.32, 1.54], [9.93, 8.33, 3.72], [8.93, 3.24, 9.65], [9.93, 11.87, 1.42], [11.02, 8.2, 9.11], [0.94, 6.78, 6.94], [0.67, 11.95, 6.79], [0.13, 9.78, 11.31], [9.27, 2.08, 0.02], [2.67, 2.2, 11.43], [8.64, 5.09, 3.66], [4.38, 6.11, 7.47], [10.24, 0.2, 10.37], [1.82, 6.87, 9.93], [11.46, 9.35, 6.42], [5.29, 1.31, 8.96], [12.16, 1.92, 5.04], [3.78, 7.33, 4.78], [0.96, 4.65, 12.12], [0.66, 7.39, 3.89], [2.05, 11.99, 3.74]]}}, "density": {"method": "The volume that VASP's r²SCAN gave after the learned potential's quench.", "known_error": "Against 31 measured amorphous metals it was 3% high on average, and its root-mean-square error in a change was 9%.", "g_per_cm3": 6.87}}